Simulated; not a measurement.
{"formula": "YPdAs2", "space_group": "P4/nmm", "property": "plasma frequency and Fermi velocity", "method": {"name": "r²SCAN", "program": "The DFT code and BoltzTraP2 26.3.1", "known_error": "In our tests on 28 metals, its plasma frequencies missed the measured ones by 13% in the median and were mostly too high, most of all in the magnets Fe and FeSn, at 1.7 and 2.6 times the measured."}, "notes": ["BoltzTraP2 interpolated the bands from 2023 irreducible k-points. The sums over the Fermi surface are at 300 K, without spin–orbit coupling. The plasma frequency is Drude's, unscreened. All electrons are taken to have one mean free path λ, which isn't calculated. Correlations that make electrons heavier are left out."], "structure": {"origin_choice": 2, "cell": {"a": 4.031, "c": 9.669}, "sites": [["Y", "2c", 0.25, 0.25, 0.2677], ["Pd", "2a", 0.75, 0.25, 0], ["As", "2b", 0.75, 0.25, 0.5], ["As", "2c", 0.25, 0.25, 0.8369]], "relaxed_in": "r²SCAN", "starting_structure": "a calculated one from the Alexandria database"}, "values": {"plasma_frequency_eV": 4.35, "rms_fermi_velocity_1e5_m_per_s": 4.45, "resistivity_times_mean_free_path_1e-16_ohm_m2": 13.5, "lowest_plasma_frequency_eV": 2.91, "highest_plasma_frequency_eV": 4.91, "resistivity_times_mean_free_path_along_best_axis_1e-16_ohm_m2": 10.8, "resistivity_times_mean_free_path_along_worst_axis_1e-16_ohm_m2": 26.6}, "ground_state": {"method": "r²SCAN", "program": "dft", "energy_above_hull_meV_per_atom": 126, "magnetic_order": "none"}, "notes_on_the_results": {"notes": ["The plasma frequency is 4.91 eV in the ab plane and 2.91 along c, with a root mean square of 4.35. On their own k-mesh, these sums have 0.72 states per eV and atom at the Fermi level.", "The resistivity times λ is 10.8 × 10⁻¹⁶ Ω m² in the ab plane and 26.6 along c, with a harmonic mean of 13.5."]}, "run_times": {"this_property": ["r²SCAN single point with band energies, 2 runs (8 atoms, 294 k-points): 15 s (bands at 60 k-points) and 40 s (bands at 135 k-points) on 4 vCPUs.", "r²SCAN single point with band energies, 8 runs (8 atoms, 294 k-points): from 7 s (bands at 324 k-points) to 25 s (bands at 840 k-points) on 16 vCPUs, summing to 1.9 min.", "BoltzTraP2, band interpolation and Boltzmann transport, 5 runs (8 atoms, 6 bands): from 7 s (60 irreducible k-points) to 36 s (2,023 irreducible k-points) on 4 vCPUs (AMD EPYC), summing to 71 s.", "Together these used 38 vCPU-minutes."]}}